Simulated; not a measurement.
{"formula": "Cs2RbCr2Cl7", "space_group": "I4/mmm", "property": "plasma frequency and Fermi velocity", "method": {"name": "r²SCAN+U+rVV10 (U = 1 eV on Cr)", "program": "Our DFT code and BoltzTraP2 26.3.1", "known_error": "In our tests on 28 metals, its plasma frequencies missed the measured ones by 13% in the median and were mostly too high, most of all in the magnets Fe and FeSn, at 1.7 and 2.6 times the measured."}, "notes": ["BoltzTraP2 interpolated the bands from 180 irreducible k-points. The sums over the Fermi surface are at 300 K, without spin–orbit coupling. The plasma frequency is Drude's, unscreened. All electrons are taken to have one mean free path λ, which isn't calculated. Correlations that make electrons heavier are left out.", "These figures depend on the U, and this method can leave a real Mott insulator metallic.", "These are the figures of the magnetic order that is given, and can change much with that order.", "The remaining notes are on the crystal's structure and ground state.", "r²SCAN+U+rVV10 can choose the wrong magnetic order, or give one to a crystal that really has none."], "caution": "Some of these results are doubtful; see the notes after them.", "structure": {"cell": {"a": 5.015, "c": 26.448}, "sites": [["Cs", "4e", 0, 0, 0.1823], ["Rb", "2a", 0, 0, 0], ["Cr", "4e", 0, 0, 0.4068], ["Cl", "2b", 0, 0, 0.5], ["Cl", "4e", 0, 0, 0.3134], ["Cl", "8g", 0, 0.5, 0.0907]], "relaxed_in": "r²SCAN+U+rVV10 (U = 1 eV on Cr)", "starting_structure": "a calculated one from the Alexandria database"}, "values": {"plasma_frequency_eV": 1.57, "rms_fermi_velocity_1e5_m_per_s": 3.35, "resistivity_times_mean_free_path_1e-16_ohm_m2": 85.9, "lowest_plasma_frequency_eV": 0.14, "highest_plasma_frequency_eV": 1.92, "resistivity_times_mean_free_path_along_best_axis_1e-16_ohm_m2": 57.5, "resistivity_times_mean_free_path_along_worst_axis_1e-16_ohm_m2": null, "spin_polarisation_of_current_percent": 100}, "ground_state": {"method": "r²SCAN+U+rVV10", "program": "our DFT code", "energy_above_hull_meV_per_atom": 20, "magnetic_order": "ferromagnetic", "kind_of_order_is_decided_in_this_method": false}, "repeats": [{"of": "a sum over the Fermi surface", "report": ["Where the record gives no value, any figure that this repeat has for it isn't a value either.", "Fermi surface at 300 K, on the structure that our DFT code relaxed, by BoltzTraP2 on VASP's bands in r²SCAN+U+rVV10 without spin–orbit coupling.", "The plasma frequency is 1.90 eV in the ab plane and 0.14 along c, with a root mean square of 1.55. The root-mean-square velocity is 3.27 × 10⁵ m/s.", "With one mean free path for all electrons, the resistivity times that path is 57.1 × 10⁻¹⁶ Ω m² in the ab plane and 5600 along c, with a harmonic mean of 85.2. In a table or target, no product counts as more than 999. A larger product is only rough, and the k-mesh's noise can make it far too low.", "The mean plasma frequency is 1.55 eV for the majority spin and 0.00 eV for the minority spin, which add in squares. In this sum the two have 0.24 and 0.00 states per eV and atom. With one relaxation time, the current's spin polarisation is 100%, in favour of the majority spin.", "Each run chooses its own uniform k-mesh, which here has 1,944 points, so part of any difference from another run may be the mesh's.", "A plasma frequency under 0.2 eV may be mostly the k-mesh's noise.", "These figures depend on the U, and this method can leave a real Mott insulator metallic.", "VASP can't search for the lowest filling of the d orbitals, so it was started from the one that our DFT code found, and kept that."], "run_times": {"this_calculation": ["Our DFT code, r²SCAN+U+rVV10 single point, 3 runs (12 atoms, 25 k-points, spin-polarised): from 8 s (light settings) to 17 s on 4 vCPUs (Intel Xeon), summing to 38 s.", "Our DFT code, r²SCAN+U+rVV10 single point (12 atoms, 256 k-points, spin-polarised): 9 s on 16 vCPUs (AMD EPYC).", "Our DFT code, r²SCAN+U+rVV10 search for the lowest filling of the orbitals, 2 runs (12 atoms, 9 k-points, spin-polarised, light settings): 15 to 93 s each on 4 vCPUs (Intel Xeon).", "BoltzTraP2, band interpolation and Boltzmann transport, 3 runs (12 atoms, 4 bands): from 3 s (30 irreducible k-points) to 4 s (180 irreducible k-points) on 4 vCPUs, summing to 10 s."]}}], "notes_on_the_results": {"notes": ["The plasma frequency is 1.92 eV in the ab plane and 0.14 along c, with a root mean square of 1.57.", "The resistivity times λ is 57.5 × 10⁻¹⁶ Ω m² in the ab plane and 5800 along c, with a harmonic mean of 85.9. A product of over 999 isn't given as a value, since it is only rough, and the k-mesh's noise can make it far too low.", "The mean plasma frequency is 1.57 eV for the majority spin and 0.00 eV for the minority spin, which add in squares. In these sums the two spins have 0.23 and 0.00 states per eV and atom. With one relaxation time, the current's spin polarisation is 100%, in favour of the majority spin.", "A plasma frequency under 0.2 eV may be mostly the k-mesh's noise.", "The remaining notes are on the crystal's structure and ground state.", "The magnetic order is undecided, since the lowest states are too close to rank with confidence.", "The Cr ions lie on a symmetry axis and, by a rough count from the net moment, may have their d level partly filled, and no run started from a Jahn–Teller distortion that alternates from ion to ion. So r²SCAN+U+rVV10 could have missed a gap that needs such a distortion, or an order of the orbitals or charges.", "The crystal comes out as a metal with its U, which suits insulators: a U favours moments, and an order of charges or orbitals that would open a gap can be missed."]}, "run_times": {"this_property": ["Our DFT code, r²SCAN+U+rVV10 single point with band energies, 5 runs (12 atoms, 256 k-points, spin-polarised): from 13 s (bands at 72 k-points) to 89 s (bands at 320 k-points) on 16 vCPUs, summing to 3.4 min.", "BoltzTraP2, band interpolation and Boltzmann transport, 3 runs (12 atoms, 4 bands): from 2 s (180 irreducible k-points) to 3 s (72 irreducible k-points) on 4 vCPUs (Intel Xeon), summing to 8 s.", "Together these used 55 vCPU-minutes."]}}